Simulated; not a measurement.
{"material": "amorphous SiO₂/largely crystalline HfO₂ with an oxide layer of 75% Ac and 25% Sr", "family": "dipole layers between amorphous silica and largely crystalline hafnia", "design": {"dopant": "Ac", "codopant": "Sr", "share": 25}, "added_cations_1e14_per_cm2": {"Ac": 5.44, "Sr": 1.81}, "method": "Learned potentials made this structure. NEP89 quenched the two films, and PET-MAD relaxed them, and then, with every mass set to 25 u, melted the middle of the stack at 5000 K, held it at 3200 K for 4.5 ps, cooled it to 1400 K in 9 ps and then to 100 K, and relaxed it. r²SCAN at 500 eV (PAW, Γ point, dipole correction) then relaxed it for up to 12 steps, towards 0.12 eV/Å. Atoms tagged 0 stayed where the potentials put them, and those tagged 2 moved as one body. The undoped stacks' and crystalline oxides' values were calculated beforehand in the DFT code, with the same PAW files. A threshold shift is the vacuum step of a blank, which is the same stack with a layer of HfO₂, less this stack's.", "check_against_measurements": "This method missed its check: for six elements, differences between mean shifts were 0.32 V off, where 0.25 was allowed and predicting no change gives 0.44. That supports a large change's direction, and not its size. The other quantities are unchecked. No measured shift was compared for Ac. Measured with Sr alone, in other stacks: the most negative of five caps of unknown dose (Kirsch et al., Applied Physics Letters, 2008), whose shifts were 0.25 to 0.6 V in size (Sivasubramani et al., VLSI Symposium 2007).", "limits": "There is no silicon channel, gate metal or fixed charge, and the layer was put at the interface by hand. The potentials have no explicit long-range electrostatics. PET-MAD's energies favour large dipoles more than r²SCAN's do, so it probably exaggerates differences between layers. The slab's free faces can set its gap. The melt's height is fixed by an assumed volume for each oxide, which the added thickness mostly repeats.", "note": "This is one small glass. Its step scatters from glass to glass by 0.6 to 1.2 V, depending on the layer, so only the mean of many is a prediction. A state's shares are as the DFT code divides it among the atoms, and another division would give other shares.", "zero_of_the_shifts": "The blank only adds HfO₂ to HfO₂, which should shift nothing, yet its vacuum step lies 0.26 ± 0.05 V from that of the stack with no layer, for an unknown cause. So the zero of these shifts is unsure by about that much, and those from the blank were mostly more negative than the measured ones.", "threshold_shift_of_all_cells_V": {"mean": -0.721, "standard_error": 0.079, "cells": 128, "mean_from_the_stack_with_no_layer": -0.456}, "r2SCAN": {"vacuum_step_hafnia_less_silica_eV": 0.202, "slab_gap_eV": 3.308, "highest_filled_state_shares": {"Si": 0.05, "O": 0.94, "Hf": 0.0, "Ac": 0.0, "Sr": 0.01}, "lowest_empty_state_shares": {"Si": 0.38, "O": 0.61, "Hf": 0.0, "Ac": 0.0, "Sr": 0.01}, "threshold_shift_V": -2.115, "largest_force_left_eV_per_angstrom": 0.054, "dopants": {"Ac": {"effective_coordination_number": 5.94, "oxygen_bond_angstrom": 2.57, "share_of_its_oxygens_on_Si": 0.41, "share_of_its_oxygens_on_Hf": 0.66}, "Sr": {"effective_coordination_number": 6.11, "oxygen_bond_angstrom": 2.585, "share_of_its_oxygens_on_Si": 0.75, "share_of_its_oxygens_on_Hf": 0.42}}, "Si_O_Si_bridges": 41, "oxygens_on_one_Si": 13, "O_O_bonds": 0}, "structure_from_the_learned_potentials": {"cell_angstrom": [10.5, 10.5, 30.0], "elements": "Si Si O O O O Si Si O Si Si Si O O Si O O O O O Si Si Si O Si Si O O Si Si O Si O O O O O Si Si O O O O O O O O O O O Si O Si O O O Si O O O Si O O O O O O O O Si Si O O O O O O O O Hf Hf O Hf Hf O O Hf O O Hf Hf O O O Hf O O O O O O O Hf O O Hf Hf Hf Hf O O Hf Hf O O O Hf Hf O O O O O O Hf O O Hf Hf O O O O Hf O O Hf O O O Hf O Hf O O O O Ac Sr O Ac Ac O O O Ac O Ac O O O Sr Ac", "tags": "0101000101110111110101010110000011101111000110111011010110100001100110101222221122222221122112121212111111122221122122211121221212122111112211111111111111111111111", "positions_angstrom": [[0.085, 1.847, 6.532], [1.294, 8.427, 9.584], [5.733, 1.923, 9.195], [1.245, 1.73, 11.215], [9.48, 2.924, 5.901], [9.494, 8.159, 6.472], [8.336, 3.964, 6.528], [3.513, 0.014, 13.159], [6.788, 7.422, 6.243], [2.765, 2.031, 11.367], [6.918, 1.498, 10.205], [4.016, 2.475, 14.143], [6.843, 3.628, 5.954], [1.167, 5.097, 14.939], [3.608, 7.333, 13.506], [3.054, 2.818, 12.872], [6.116, 8.522, 12.165], [2.183, 0.338, 14.024], [8.656, 5.58, 6.424], [7.435, 7.249, 14.74], [0.212, 9.227, 6.824], [9.752, 4.782, 11.332], [4.4, 2.756, 8.8], [9.312, 6.398, 16.373], [8.275, 7.118, 6.904], [8.151, 7.138, 10.137], [1.06, 8.68, 11.063], [4.267, 8.167, 5.461], [3.259, 9.254, 6.211], [3.869, 7.798, 8.58], [1.657, 8.867, 6.1], [5.261, 3.991, 6.215], [8.496, 4.388, 12.316], [4.694, 8.015, 9.931], [2.054, 6.953, 13.323], [4.216, 2.88, 5.59], [3.789, 8.93, 13.292], [8.138, 2.771, 12.749], [5.447, 7.426, 11.209], [3.578, 2.939, 10.214], [1.594, 2.156, 5.983], [10.28, 0.24, 6.336], [2.362, 7.375, 9.008], [4.476, 6.599, 12.227], [3.51, 2.317, 15.695], [8.092, 7.309, 8.525], [8.4, 1.517, 9.533], [3.527, 0.555, 11.622], [9.512, 2.039, 12.994], [3.715, 9.208, 7.782], [9.017, 7.359, 15.019], [8.376, 8.567, 10.878], [5.203, 6.975, 6.14], [6.717, 6.504, 10.71], [8.313, 3.641, 8.109], [7.956, 10.219, 12.998], [7.323, 9.525, 11.737], [0.012, 2.103, 8.134], [9.363, 6.173, 10.57], [4.516, 6.73, 7.58], [3.172, 1.799, 6.26], [5.078, 5.465, 5.515], [3.427, 1.845, 7.871], [0.558, 4.99, 12.278], [9.901, 3.669, 10.191], [3.462, 0.288, 5.704], [4.916, 3.97, 7.827], [7.07, 2.414, 11.537], [6.635, 10.478, 10.631], [9.313, 2.744, 9.002], [0.823, 5.93, 13.618], [0.502, 9.185, 8.442], [3.332, 1.116, 18.92], [4.33, 4.344, 22.726], [1.853, 2.589, 24.484], [4.662, 6.094, 24.538], [9.912, 2.587, 24.538], [1.853, 6.092, 24.484], [8.644, 1.063, 18.533], [8.379, 4.699, 17.071], [3.219, 9.591, 23.011], [7.102, 9.593, 24.482], [5.807, 7.84, 24.112], [0.556, 4.336, 24.113], [4.33, 0.842, 22.727], [1.802, 7.842, 22.525], [0.555, 7.838, 24.112], [6.266, 0.443, 19.512], [9.396, 8.445, 18.663], [0.558, 0.837, 24.114], [8.47, 9.59, 23.011], [9.21, 3.154, 16.291], [3.48, 7.848, 18.268], [9.582, 0.838, 22.726], [5.114, 3.633, 16.584], [7.052, 7.838, 22.525], [5.06, 9.822, 16.114], [1.853, 9.589, 24.484], [3.446, 9.803, 20.832], [7.104, 6.093, 24.485], [6.254, 2.197, 17.171], [8.563, 9.371, 20.887], [4.674, 1.047, 20.518], [7.032, 4.353, 18.602], [5.561, 2.841, 20.295], [10.006, 7.934, 20.49], [2.638, 3.302, 19.083], [3.218, 6.093, 23.011], [5.805, 0.84, 24.113], [4.661, 9.59, 24.538], [7.1, 2.589, 24.483], [2.75, 7.892, 20.101], [10.046, 9.508, 17.011], [9.913, 6.088, 24.536], [1.802, 4.34, 22.528], [9.14, 6.02, 20.849], [8.469, 2.587, 23.012], [8.469, 6.088, 23.01], [4.659, 2.594, 24.539], [6.504, 7.753, 19.142], [3.062, 2.356, 20.939], [3.64, 6.284, 20.832], [9.58, 4.336, 22.727], [8.52, 2.916, 20.787], [3.219, 2.593, 23.011], [7.052, 0.84, 22.526], [1.489, 4.706, 19.703], [5.804, 4.342, 24.114], [10.296, 2.07, 17.826], [7.049, 4.342, 22.528], [9.644, 4.139, 18.577], [1.802, 0.843, 22.526], [9.58, 7.839, 22.724], [7.579, 9.427, 19.116], [1.053, 7.11, 19.444], [0.845, 0.225, 18.388], [7.256, 2.379, 19.259], [6.517, 5.049, 16.138], [4.331, 7.842, 22.724], [9.912, 9.588, 24.538], [1.613, 0.605, 20.279], [10.384, 0.821, 16.159], [10.193, 4.207, 20.511], [1.208, 8.489, 16.654], [9.472, 8.888, 15.159], [1.57, 2.98, 17.442], [7.709, 9.473, 17.06], [5.685, 7.717, 16.779], [0.064, 10.444, 12.449], [0.579, 2.302, 19.928], [7.088, 0.543, 15.289], [5.914, 5.525, 20.41], [0.946, 9.311, 20.69], [4.739, 1.004, 13.817], [4.322, 6.801, 14.831], [2.857, 10.469, 16.65], [7.26, 2.928, 14.076], [1.534, 6.214, 17.243], [3.972, 4.441, 18.018], [4.871, 3.808, 14.465], [9.898, 6.72, 13.79], [0.731, 2.687, 14.589], [6.471, 5.336, 13.657]]}, "structure_after_r2SCAN": {"cell_angstrom": [10.5, 10.5, 30.0], "elements": "Si Si O O O O Si Si O Si Si Si O O Si O O O O O Si Si Si O Si Si O O Si Si O Si O O O O O Si Si O O O O O O O O O O O Si O Si O O O Si O O O Si O O O O O O O O Si Si O O O O O O O O Hf Hf O Hf Hf O O Hf O O Hf Hf O O O Hf O O O O O O O Hf O O Hf Hf Hf Hf O O Hf Hf O O O Hf Hf O O O O O O Hf O O Hf Hf O O O O Hf O O Hf O O O Hf O Hf O O O O Ac Sr O Ac Ac O O O Ac O Ac O O O Sr Ac", "tags": "0101000101110111110101010110000011101111000110111011010110100001100110101222221122222221122112121212111111122221122122211121221212122111112211111111111111111111111", "positions_angstrom": [[0.085, 1.847, 6.532], [1.294, 8.434, 9.596], [5.733, 1.923, 9.195], [1.214, 1.734, 11.171], [9.48, 2.924, 5.901], [9.494, 8.159, 6.472], [8.336, 3.964, 6.528], [3.587, 0.062, 13.013], [6.788, 7.422, 6.243], [2.73, 2.055, 11.293], [6.929, 1.49, 10.188], [4.097, 2.535, 13.985], [6.843, 3.628, 5.954], [1.212, 5.178, 14.795], [3.625, 7.389, 13.369], [3.042, 2.842, 12.778], [6.184, 8.506, 12.116], [2.283, 0.365, 13.916], [8.656, 5.58, 6.424], [7.51, 7.364, 14.563], [0.212, 9.227, 6.824], [9.806, 4.799, 11.267], [4.4, 2.756, 8.8], [9.402, 6.53, 16.19], [8.275, 7.118, 6.904], [8.188, 7.133, 10.124], [1.067, 8.728, 11.062], [4.267, 8.167, 5.461], [3.259, 9.254, 6.211], [3.869, 7.798, 8.58], [1.657, 8.867, 6.1], [5.261, 3.991, 6.215], [8.541, 4.413, 12.224], [4.752, 8.056, 9.875], [2.073, 7.034, 13.144], [4.216, 2.88, 5.59], [3.835, 8.968, 13.065], [8.175, 2.808, 12.694], [5.488, 7.444, 11.149], [3.55, 2.999, 10.164], [1.594, 2.156, 5.983], [10.28, 0.24, 6.336], [2.362, 7.375, 9.008], [4.487, 6.611, 12.113], [3.67, 2.354, 15.555], [8.092, 7.309, 8.525], [8.4, 1.508, 9.49], [3.536, 0.601, 11.473], [9.54, 2.069, 12.936], [3.715, 9.208, 7.782], [9.092, 7.465, 14.836], [8.42, 8.564, 10.835], [5.203, 6.975, 6.14], [6.751, 6.493, 10.667], [8.313, 3.641, 8.109], [8.014, 10.279, 12.886], [7.368, 9.53, 11.676], [0.012, 2.103, 8.134], [9.426, 6.181, 10.485], [4.516, 6.73, 7.58], [3.172, 1.799, 6.26], [5.078, 5.465, 5.515], [3.427, 1.845, 7.871], [0.631, 5.012, 12.165], [9.948, 3.677, 10.138], [3.462, 0.288, 5.704], [4.916, 3.97, 7.827], [7.098, 2.435, 11.485], [6.648, 10.46, 10.566], [9.313, 2.744, 9.002], [0.867, 5.999, 13.476], [0.502, 9.185, 8.442], [3.44, 1.251, 18.721], [4.494, 4.509, 22.517], [2.017, 2.753, 24.275], [4.826, 6.258, 24.329], [10.076, 2.751, 24.33], [2.017, 6.256, 24.276], [8.763, 1.182, 18.335], [8.497, 4.811, 16.883], [3.383, 9.755, 22.802], [7.266, 9.757, 24.274], [5.971, 8.004, 23.904], [0.719, 4.501, 23.904], [4.493, 1.006, 22.518], [1.966, 8.006, 22.316], [0.718, 8.002, 23.903], [6.388, 0.544, 19.335], [9.535, 8.578, 18.504], [0.722, 1.002, 23.905], [8.634, 9.754, 22.802], [9.296, 3.251, 16.112], [3.567, 8.013, 18.075], [9.746, 1.003, 22.517], [5.215, 3.713, 16.377], [7.216, 8.002, 22.316], [5.19, 9.879, 15.892], [2.017, 9.754, 24.275], [3.589, 9.948, 20.643], [7.268, 6.257, 24.276], [6.357, 2.324, 17.044], [8.707, 9.53, 20.702], [4.794, 1.183, 20.309], [7.216, 4.451, 18.442], [5.72, 2.957, 20.142], [10.153, 8.08, 20.306], [2.765, 3.408, 18.839], [3.382, 6.258, 22.802], [5.968, 1.004, 23.904], [4.825, 9.754, 24.329], [7.264, 2.754, 24.274], [2.884, 8.047, 19.917], [10.134, 9.604, 16.82], [10.076, 6.252, 24.327], [1.966, 4.505, 22.319], [9.273, 6.171, 20.652], [8.633, 2.752, 22.803], [8.633, 6.253, 22.802], [4.823, 2.758, 24.33], [6.628, 7.859, 18.989], [3.202, 2.511, 20.731], [3.774, 6.444, 20.649], [9.744, 4.5, 22.518], [8.686, 3.058, 20.581], [3.383, 2.757, 22.802], [7.216, 1.004, 22.318], [1.644, 4.82, 19.469], [5.968, 4.506, 23.905], [10.41, 2.182, 17.62], [7.213, 4.506, 22.319], [9.823, 4.33, 18.348], [1.966, 1.007, 22.317], [9.744, 8.004, 22.515], [7.694, 9.522, 18.95], [1.197, 7.224, 19.32], [0.952, 0.346, 18.187], [7.38, 2.478, 19.081], [6.615, 5.138, 15.964], [4.494, 8.007, 22.515], [10.076, 9.752, 24.329], [1.739, 0.754, 20.067], [10.463, 0.916, 15.961], [10.33, 4.358, 20.276], [1.274, 8.586, 16.454], [9.58, 8.991, 14.93], [1.677, 3.094, 17.202], [7.841, 9.516, 16.907], [5.8, 7.778, 16.606], [0.087, 10.4, 12.586], [0.704, 2.444, 19.714], [7.198, 0.642, 15.201], [6.069, 5.645, 20.237], [1.093, 9.465, 20.496], [4.815, 1.079, 13.606], [4.306, 6.873, 14.713], [2.964, 10.506, 16.498], [7.283, 3.012, 13.997], [1.657, 6.308, 17.093], [4.114, 4.543, 17.812], [4.894, 3.913, 14.252], [9.934, 6.782, 13.592], [0.836, 2.774, 14.449], [6.532, 5.443, 13.5]]}, "run_times": ["melt and quench of 2 cells with the learned potential PET-MAD, 64 runs (163 atoms): 2,123 to 6,211 s each on 4 vCPUs (AMD EPYC, Intel Xeon).", "r²SCAN relaxation, 128 runs (163 atoms): 343 to 2,501 s each on 16 vCPUs (AMD EPYC, Intel Xeon).", "HSE06 single point, 4 runs (163 atoms): 776 to 2,224 s each on 16 vCPUs (AMD EPYC, Intel Xeon)."]}